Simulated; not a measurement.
{"formula": "AgBS2", "space_group": "R3c", "property": "relaxed structure and formation energy", "method": {"name": "r²SCAN", "program": "dft", "known_error": "On compounds other than oxides and halides in our tests, it missed measured formation enthalpies by 0.06 eV per atom and volumes by 1.6% on average. Its competing phases and elements may have used any of our builds. Put on one zero, their energies agreed within 0.13 meV per atom in nine of ten, but about one magnetic run in fifty ended in another state."}, "notes": ["A learned potential took the relaxation's first steps, and DFT finished it. No distortion of lower symmetry was looked for, except any that an order of spins or orbitals brings, so the crystal may be unstable against one.", "The hull is built from a list of measured and predicted phases of these elements, in the same method. Most of those were relaxed by a learned potential and then loosely by DFT, which in a few left the potential's cell as it was.", "In our tests the cohesive energies of 22 transition metals missed by 0.4 eV per atom on average, and a compound carries its elements' errors in proportion.", "A label such as S1 counts that element's sites, in the structure's order.", "The formation energy is relative to fcc Ag, α-rhombohedral B and orthorhombic S₈.", "r²SCAN puts Cu's and Ag's filled d levels too high, so such a compound's gap is typically 0.6 to 1.1 eV too narrow, and can close."], "values": {"formation_energy_eV_per_atom": -0.372, "energy_above_hull_meV_per_atom": 0, "cohesive_energy_eV_per_atom": 4.11, "band_gap_eV": 2.32, "gap_is_direct": false, "least_direct_gap_eV": 2.36, "density_g_per_cm3": 3.58, "volume_Å3_per_atom": 21.2, "magnetic_order": "none", "dimensions_of_bonding": 3, "is_polar": true, "nearest_neighbours_Å": {"B–S": 1.8, "Ag–S": 2.51}, "neighbours": {"Ag": "5 S (3 at 2.51 to 2.55 and 2 at 3.17 to 3.30 Å)", "B": "3 S (1 at 1.80 and 2 at 1.81 Å)", "S1": "1 B at 1.80 Å and 3 Ag (1 at 2.51, 1 at 2.54 and 1 at 2.55 Å)", "S2": "2 B at 1.81 Å (112° apart) and 2 Ag at 3.17 and 3.30 Å"}, "shortest_distances_of_other_pairs_Å": {"Ag–B": 3.3, "Ag–Ag": 3.85}, "lowest_mixture_of_other_formulas": [{"formula": "Ag3BS3", "space_group": "C2/c", "share_of_atoms": 0.583, "formation_energy_eV_per_atom": -0.27, "structure_is_by_analogy": true}, {"formula": "B2S3", "space_group": "Cm", "share_of_atoms": 0.417, "formation_energy_eV_per_atom": -0.5, "structure_is_from": "our own calculations"}], "energy_above_that_mixture_meV_per_atom": -6}, "structure": {"cell": {"a": 15.517, "c": 7.322}, "sites": [["Ag", "18b", 0.0131, 0.4686, 0], ["B", "18b", 0.021, 0.1208, 0.6265], ["S", "18b", 0.0429, 0.2461, 0.6417], ["S", "18b", 0.131, 0.0229, 0.1217]], "relaxed_in": "r²SCAN", "before_relaxation": {"source": "a guess, made by putting other elements into another crystal's structure, and relaxing or resizing it with learned potentials", "space_group": "R3c", "cell": {"a": 15.411, "c": 7.517}, "sites": [["Ag", "18b", 0.0139, 0.4702, 0], ["B", "18b", 0.0231, 0.1223, 0.6243], ["S", "18b", 0.0453, 0.2489, 0.6363], ["S", "18b", 0.1322, 0.0249, 0.1195]]}}, "notes_on_the_results": {"notes": ["Through its 5 S, Ag shares edges with 2 B, and corners with 8 Ag (Ag–S–Ag 92 to 138°) and 3 B. Through its 3 S, B shares edges with 2 Ag, and corners with 3 Ag and 2 B (B–S–B 112°).", "Only estimates put some other structures of this formula higher, so one may still be lower. They rest partly on stored DFT results in the DFT code's r²SCAN+rVV10, shifted by a fit to the scale of the DFT code's r²SCAN, and partly on a structure that a learned potential relaxed, and DFT didn't. The nearest are in space groups Ima2, I-42d and C2/c, and are estimated to lie about 10, 45 and 50 meV per atom higher.", "The relaxed crystal is itself among the listed phases, one built by analogy with a form of NaBS₂.", "No moments survive from a start with parallel spins.", "The band gap is indirect, from Γ to a point near k = (0, 0.32, 0.26). At their nearest, the two edges' k-points lie 0.27 Å⁻¹ apart. The least direct gap lies at a point near k = (0, 0.2, 0.2). Here k is in the reciprocal axes of the conventional cell."]}, "run_times": {"relaxation_and_ground_state": ["The learned potential PET-MAD, first guess at the structure, which DFT may not use (24 atoms): 14 s on 4 vCPUs (AMD EPYC).", "r²SCAN single point, 2 runs (24 atoms): 29 s (80 k-points) and 45 s (3×3×3 k-mesh, spin-polarised) on 4 vCPUs (AMD EPYC).", "r²SCAN relaxation (24 atoms, 3×3×3 k-mesh, 7 steps): 12 s on 16 vCPUs (AMD EPYC).", "r²SCAN single point with band energies, 3 runs (24 atoms, 28 k-points): from 12 s (bands at 19 k-points) to 14 s (bands at 38 k-points) on 16 vCPUs (AMD EPYC), summing to 40 s.", "Together these used 20 vCPU-minutes."]}}